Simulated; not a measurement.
{"formula": "LaI3", "space_group": "Cmcm", "property": "band gap", "method": {"name": "HSE06, without phonons or spin–orbit coupling, but for the values that name the coupling", "program": "dft", "known_error": "In our tests on 150 semiconductors to which it gave 1 to 4 eV, HSE06 missed the measured gap by 0.3 eV on average, and was up to about 1 eV too narrow in ionic ones."}, "notes": ["HSE06's band edges were sought on its k-mesh, at points where the ground state's bands lie at or near their edges, and where its own levels pointed to a narrower gap. So a place that symmetry doesn't fix is usually taken from those bands, and is only rough.", "The change that spin–orbit coupling makes to the gap is from HSE06 made self-consistent with it.", "In our tests on 16 gaps under 4 eV, HSE06 with the coupling was 0.2 eV narrower than measured on average, and it can be 1 eV narrower in an ionic crystal.", "Coordinates of k are in the reciprocal axes of the conventional cell."], "values": {"band_gap_eV": 2.65, "gap_type": "indirect", "valence_top_at": "Γ", "conduction_bottom_at": "zone-boundary point k = (0, 1, 0)", "least_direct_gap_eV": 2.89, "least_direct_gap_at": "near k = (0, 0.67, 0)", "band_gap_with_spin_orbit_eV": 2.38, "least_direct_gap_with_spin_orbit_eV": 2.7}, "measured": ["Measured: band gap 3.3 eV."], "structure": {"cell": {"a": 4.43, "b": 14.004, "c": 10.072}, "sites": [["La", "4c", 0, 0.243, 0.25], ["I", "4c", 0, 0.5789, 0.25], ["I", "8f", 0, 0.144, 0.5645]], "relaxed_in": "r²SCAN+rVV10", "starting_structure": "a calculated one from the Materials Project"}, "ground_state": {"method": "r²SCAN+rVV10", "program": "dft", "energy_above_hull_meV_per_atom": 0, "band_gap_eV": 2.16, "band_gap_with_spin_orbit_eV": 1.94, "magnetic_order": "none"}, "run_times": {"this_property": ["HSE06 single point with band energies, 2 runs (8 atoms): 14 s (12 k-points, bands at 1 k-point) and 30 s (45 k-points, bands at 5 k-points) on 16 vCPUs (AMD EPYC).", "HSE06+SOC single point with band energies (8 atoms, 12 k-points, bands at 1 k-point): 2.1 min on 16 vCPUs (AMD EPYC).", "Together these used 45 vCPU-minutes."]}}